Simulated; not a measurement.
{"formula": "LaAu2Zn", "space_group": "Cmcm", "property": "Bader charges", "method": {"name": "r²SCAN, with Bader's analysis of the density", "program": "our DFT code", "known_error": "In our tests on over 100 crystals, our DFT code's and VASP's mean charges of an element differed by 0.01 e in the median, and by about 0.3 e at most, in perchlorates, where our DFT code's match a calculation with all the electrons."}, "notes": ["Sites are numbered by element in the order of the structure's list, and are given only where an element's atoms differ by 0.05 e or more.", "A Bader charge is not an oxidation state: in a salt it's usually smaller, and in an alloy it also counts how the atoms share the space.", "Our own script averages the atoms' charges, and gives any maximum of the density on a bond between two like atoms of a non-metal or metalloid to those atoms.", "Electrons between the atoms, as in an electride, count as an atom's unless the density has a maximum there.", "The values leave out spin–orbit coupling."], "caution": "The crystal's structure or ground state is in some doubt; see the notes after the results.", "values": {"mean_charges_e": {"La": 1.65, "Au": -0.93, "Zn": 0.22}, "charges_of_unlike_sites_e": {"Au1": -1.06, "Au2": -0.8}, "mean_basin_volumes_Å3": {"La": 22.4, "Au": 25.7, "Zn": 14.8}}, "structure": {"cell": {"a": 4.009, "b": 19.015, "c": 4.648}, "sites": [["La", "4c", 0, 0.101, 0.25], ["Au", "4c", 0, 0.4594, 0.25], ["Au", "4c", 0, 0.7376, 0.25], ["Zn", "4c", 0, 0.3253, 0.25]], "relaxed_in": "r²SCAN", "starting_structure": "a calculated one from the Alexandria database"}, "ground_state": {"method": "r²SCAN", "program": "our DFT code", "energy_above_hull_meV_per_atom": 37, "magnetic_order": "none"}, "notes_on_the_results": {"notes": ["The remaining notes are on the crystal's structure and ground state.", "The crystal lies 37 meV per atom above another structure of this formula, one built by analogy with a form of PrAu₂Zn, in space group Pnma."]}, "run_times": {"this_property": ["Our DFT code, r²SCAN single point with Bader charges (8 atoms, 560 k-points): 50 s on 4 vCPUs (Intel Xeon)."]}}